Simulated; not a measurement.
{"formula": "Cs5U2S4ICl8", "space_group": "Immm", "property": "vacancy", "of": {"defect": "U vacancy", "charge": 0}, "method": {"name": "r²SCAN+rVV10 supercell, relaxed in a fixed cell", "program": "dft", "known_error": "In 25 pure metals the vacancy's energy was 0.3 eV from the measured one on average and up to 1.1 eV off, and five vacancies other than O's in compounds with a gap were 0.2 to 1.1 eV too low; no alloy or metallic compound was checked, and of magnetic compounds only two oxides, whose O vacancies were 0.3 and 0.9 eV too high."}, "notes": ["Only the neutral defect was calculated, though in a crystal with a gap a charged one may cost less.", "The values leave out spin–orbit coupling.", "The remaining notes are on the crystal's structure and ground state.", "A partly filled 5f shell has several states in r²SCAN, and a calculation can end in one that is up to 0.1 eV per atom above the lowest, with another gap and another ranking of the magnetic orders.", "The ground state's moments on uranium are the spins alone, without the orbital moments that spin–orbit coupling brings. The real moments on uranium, and their order, may be quite different, or they may vanish.", "r²SCAN puts the filled 5f levels of uranium too high and the empty ones too low, so the real gap may be much wider than r²SCAN's, as it was by 1.5 to 2 eV in our tests of three dioxides.", "The ground state leaves out spin–orbit coupling, which may narrow its gap.", "r²SCAN+rVV10 can choose the wrong magnetic order, or give one to a crystal that really has none."], "structure": {"cell": {"a": 7.429, "b": 10.465, "c": 17.278}, "sites": [["Cs", "2a", 0, 0, 0], ["Cs", "8l", 0, 0.2624, 0.3366], ["U", "4j", 0.5, 0, 0.3914], ["S", "8n", 0.2445, 0.4014, 0], ["I", "2b", 0, 0.5, 0.5], ["Cl", "8l", 0, 0.241, 0.1384], ["Cl", "8m", 0.2551, 0, 0.2782]], "relaxed_in": "r²SCAN+rVV10", "starting_structure": "a calculated one from the Materials Project"}, "values": {"formation_energy_with_its_atom_put_in_its_element_eV": null, "element_as": null, "change_of_net_moment_muB": null}, "ground_state": {"method": "r²SCAN+rVV10", "program": "dft", "energy_above_hull_meV_per_atom": 0, "magnetic_order": "antiferromagnetic"}, "notes_on_the_results": {"notes": ["Its energy isn't settled. Of the 64 atoms over 5.1 Å away, it moves 1 by more than the 0.5 Å that is allowed. The largest such move is Cl's 0.73 Å, so the supercell may be too small for it, or the crystal unstable. In a supercell of 80 atoms that repeats every 10.8 Å, the calculation gave 8.78 eV for the vacancy on U, against α-U (space group Cmcm). That is after 0.15 eV was taken off, by an estimate, for electrons or holes that crowd the bands. The cell's net moment changed by 0.91 μB. A lone vacancy's energy in this crystal may be very different, so nothing here counts as a value. A learned potential (PET-OMat) gave DFT its first guess. 20 further starting structures for DFT had a new bond or two between the vacancy's anions, or one anion moved into the empty site. One of the first kind gave the lowest form, though those anions moved apart again."]}, "run_times": {"this_property": ["The learned potential PET-OMat, relaxations of a supercell with a vacancy (79 atoms, 2 defect positions): 1.9 min on 16 vCPUs (AMD EPYC).", "r²SCAN+rVV10 relaxation in a fixed cell, 27 runs (6 k-points, spin-polarised): from 4.0 min (80 atoms, 6 steps) to 35 min (79 atoms, 27 steps) on 16 vCPUs (AMD EPYC), summing to 7.0 h.", "r²SCAN+rVV10 single point, 32 runs (spin-polarised): from 93 s (80 atoms, 6 k-points) to 19 min (79 atoms, 24 k-points) on 16 vCPUs, summing to 2.7 h.", "Together these used 156 vCPU-hours.", "Its runs, timed or not, include those on the perfect crystal, but not any shared ones behind its element's energy."]}}